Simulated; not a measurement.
{"formula": "Ta5W4Fe", "space_group": "P4/mmm", "property": "relaxed structure and formation energy", "method": {"name": "r²SCAN", "program": "dft", "known_error": "On magnetic metals in our tests, it missed measured formation enthalpies by 0.08 eV per atom and volumes by 2% on average. Its competing phases and elements may have used any of our builds. Put on one zero, their energies agreed within 0.13 meV per atom in nine of ten, but about one magnetic run in fifty ended in another state."}, "notes": ["A learned potential took the relaxation's first steps, and DFT finished it. No distortion of lower symmetry was looked for, except any that an order of spins or orbitals brings, so the crystal may be unstable against one.", "The values with spin–orbit coupling rest on a further run, with no atom moved and the spins started along c. All the others leave it out.", "The hull is built from a list of measured and predicted phases of these elements, in the same method. Most of those were relaxed by a learned potential and then loosely by DFT, which in a few left the potential's cell as it was.", "In our tests the cohesive energies of 22 transition metals missed by 0.4 eV per atom on average, and a compound carries its elements' errors in proportion.", "The states at the Fermi level are averaged over about 0.1 eV.", "A label such as Ta1 counts that element's sites, in the structure's order.", "The formation energy is relative to bcc Ta, bcc W and ferromagnetic bcc Fe.", "Our list of phases has no other structure of this formula, so none was compared.", "r²SCAN puts the magnetic metals Cr, Fe and Co too low in energy beside many of their compounds, so one that has been made can seem unstable, most of all where that element is among its competing phases. In our tests, the formation energies of CoSb, Co₂P, Zr₂Co, HfCo₂, FeGe, FeSi and Cr₃Si lay about 0.1 to 0.2 eV per atom above measured ones, but those of Pt's alloys with Cr or Fe (CrPt₃, FePt, FePt₃ and Fe₃Pt) lay about as far below.", "r²SCAN can give a metal moments that are too large, or that the real one lacks, and can choose the wrong order."], "caution": "Some of these results are doubtful; see the notes after them.", "structure": {"cell": {"a": 3.207, "c": 15.907}, "sites": [["Ta", "1a", 0, 0, 0], ["Ta", "2g", 0, 0, 0.2041], ["Ta", "2g", 0, 0, 0.4059], ["W", "2h", 0.5, 0.5, 0.1016], ["W", "2h", 0.5, 0.5, 0.3056], ["Fe", "1d", 0.5, 0.5, 0.5]], "relaxed_in": "r²SCAN", "before_relaxation": {"source": "a calculated one from the Alexandria database", "space_group": "P4/mmm", "cell": {"a": 3.219, "c": 16.016}, "sites": [["Ta", "1a", 0, 0, 0], ["Ta", "2g", 0, 0, 0.2045], ["Ta", "2g", 0, 0, 0.4064], ["W", "2h", 0.5, 0.5, 0.1019], ["W", "2h", 0.5, 0.5, 0.3062], ["Fe", "1d", 0.5, 0.5, 0.5]]}}, "values": {"formation_energy_eV_per_atom": -0.081, "energy_above_hull_meV_per_atom": 23, "cohesive_energy_eV_per_atom": 7.71, "band_gap_eV": 0.0, "states_at_fermi_level_per_eV_per_atom": 0.58, "unenhanced_sommerfeld_coefficient_mJ_per_K2_per_mol_of_atoms": 1.36, "density_g_per_cm3": 17.22, "volume_Å3_per_atom": 16.36, "magnetic_order": "antiferromagnetic", "kind_of_order_is_decided_in_this_method": false, "net_moment_μB_per_formula_unit": 0.0, "formation_energy_with_spin_orbit_eV_per_atom": -0.082, "band_gap_with_spin_orbit_eV": 0.0, "states_at_fermi_level_with_spin_orbit_per_eV_per_atom": 0.57, "dimensions_of_bonding": 3, "is_polar": false, "nearest_neighbours_Å": {"Ta–Fe": 2.72, "Ta–W": 2.77}, "neighbours": {"Ta1": "8 W at 2.78 Å and 6 Ta (4 at 3.21 and 2 at 3.25 Å)", "Ta2": "8 W (4 at 2.78 and 4 at 2.79 Å) and 6 Ta (5 at 3.21 and 1 at 3.25 Å)", "Ta3": "4 Fe at 2.72 Å, 4 W at 2.77 Å and 6 Ta (1 at 2.99 and 5 at 3.21 Å)", "W1": "8 Ta (4 at 2.78 and 4 at 2.79 Å) and 6 W (4 at 3.21, 1 at 3.23 and 1 at 3.24 Å)", "W2": "8 Ta (4 at 2.77 and 4 at 2.78 Å), 1 Fe at 3.09 Å and 5 W (4 at 3.21 and 1 at 3.24 Å)", "Fe": "8 Ta at 2.72 Å and 2 W at 3.09 Å"}, "shortest_distances_of_other_pairs_Å": {"Fe–Fe": 3.21}, "lowest_mixture_of_other_formulas": [{"formula": "TaW", "space_group": "Imma", "share_of_atoms": 0.633, "formation_energy_eV_per_atom": -0.107, "structure_is_from": "OQMD"}, {"formula": "Ta7Fe6", "space_group": "R-3m", "share_of_atoms": 0.217, "formation_energy_eV_per_atom": -0.089, "structure_is_from": "the Materials Project"}, {"formula": "Ta4W5", "space_group": "P-3m1", "share_of_atoms": 0.15, "formation_energy_eV_per_atom": -0.113, "structure_is_by_analogy": true}], "energy_above_that_mixture_meV_per_atom": 23}, "notes_on_the_results": {"notes": ["The relaxed crystal is itself among the listed phases, one from Alexandria.", "The magnetic order is undecided, since the lowest states are too close to rank with confidence."]}, "run_times": {"relaxation_and_ground_state": ["The learned potential PET-OMat, first guess at the structure, which DFT may not use (10 atoms): 9 s on 4 vCPUs (Intel Xeon).", "r²SCAN single point, 5 runs (10 atoms): from 11 s (288 k-points, light settings) to 34 s (512 k-points, spin-polarised) on 4 vCPUs (AMD EPYC), summing to 96 s.", "r²SCAN single point, 13 runs (spin-polarised): from 9 s (10 atoms, 576 k-points, light settings) to 58 s (40 atoms, 144 k-points, light settings) on 16 vCPUs (AMD EPYC), summing to 5.6 min.", "r²SCAN relaxation, 3 runs (spin-polarised): from 13 s (10 atoms, 256 k-points, 5 steps) to 46 s (20 atoms, 256 k-points, 4 steps) on 16 vCPUs (AMD EPYC), summing to 81 s.", "r²SCAN single point (10 atoms, 288 k-points, spin-polarised, light settings): 48 s on 4 vCPUs (AMD EPYC).", "r²SCAN single point with band energies (20 atoms, 256 k-points, bands at 102 k-points, spin-polarised): 46 s on 16 vCPUs (AMD EPYC).", "r²SCAN single point with density of states (20 atoms, 81 k-points, 648-point k-mesh for the density of states, spin-polarised): 33 s on 16 vCPUs (AMD EPYC).", "r²SCAN+SOC single point with density of states (20 atoms, 81 k-points, 648-point k-mesh for the density of states): 1.8 min on 16 vCPUs (AMD EPYC).", "Together these used 2.9 vCPU-hours."]}}